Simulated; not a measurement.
{"formula": "CoSn3", "space_group": "Cmce", "property": "lattice thermal conductivity", "of": {"temperature_K": 300}, "method": {"name": "harmonic phonons by finite displacements in r²SCAN", "program": "Our DFT code for the forces and phonopy 4.13 for the interpolation, with our own scripts for the force constants and sums", "known_error": "In our tests of r²SCAN, 11 of 136 crystals with a measured structure had an imaginary mode, and in 7 crystals whose lowest mode was at 20i to 73i cm⁻¹, VASP's lay within 9 cm⁻¹ of it."}, "notes": ["The electrons are smeared by 0.15 eV, which weakens any anomaly that comes from the Fermi surface.", "The k-points can move a metal's low modes far: in our tests a denser mesh raised one by half in one metal, and made a large imaginary one real in another.", "The spectrum is that of this magnetic state, and weak moments that the real metal lacks could hide an instability.", "The values leave out spin–orbit coupling.", "The remaining notes are on the crystal's structure and ground state.", "r²SCAN puts the magnetic metals Cr, Fe and Co too low in energy beside many of their compounds, so one that has been made can seem unstable, most of all where that element is among its competing phases. r²SCAN puts grey tin, the reference for Sn, about 0.1 eV per atom too far below white tin, the metal (against the real difference in Mehl et al., arXiv:2010.07168). So a metal's formation energy can be about 0.1 eV too high for each Sn atom, as our fit to measured intermetallics also finds, with a wide scatter. That changes its energy above the hull only where elemental Sn is a competing phase.", "r²SCAN can give a metal moments that are too large, or that the real one lacks, and can choose the wrong order."], "caution": "Some of these results are doubtful; see the notes after them.", "values": {"conductivity_W_per_m_K": null}, "structure": {"cell": {"a": 17.213, "b": 6.259, "c": 6.277}, "sites": [["Co", "8d", 0.0789, 0, 0], ["Sn", "8f", 0, 0.162, 0.3386], ["Sn", "16g", 0.1652, 0.2036, 0.7046]], "relaxed_in": "r²SCAN", "starting_structure": "a calculated one from the Materials Project"}, "ground_state": {"method": "r²SCAN", "program": "our DFT code", "energy_above_hull_meV_per_atom": 92, "magnetic_order": "antiferromagnetic"}, "notes_on_the_results": {"notes": ["No conductivity was calculated, since the Boltzmann equation needs every phonon to be real.", "There are imaginary modes at 2 of the 6 wavevectors that were calculated. The lowest calculated mode is 13i cm⁻¹ at Γ. It has 100% of its kinetic energy on Sn. Sn moves furthest. So in r²SCAN the crystal would distort at 0 K, but that functional can invent such a mode in a magnetic metal. In our test it gave a stable ferromagnet (hcp Co) a mode of about 250i cm⁻¹ in two codes, where PBEsol has a real one at 266 cm⁻¹.", "The remaining notes are on the crystal's structure and ground state.", "An estimate puts this formula's other structure higher. It rests on a stored DFT result in our DFT code's r²SCAN."]}, "run_times": {"this_property": ["Our DFT code, r²SCAN single point, 82 runs (spin-polarised): from 67 s (32 atoms, 128 k-points) to 6.3 min (64 atoms, 48 k-points) on 16 vCPUs, summing to 5.0 h.", "phonopy, phonon spectrum and thermal properties from given force constants (16 atoms): 2 s on 4 vCPUs (AMD EPYC).", "phonopy, phonon density of states from given force constants (16 atoms): 2 s on 4 vCPUs (AMD EPYC).", "Together these used 80 vCPU-hours."]}}